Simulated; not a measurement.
{"film": "amorphous Ga–Zn oxide (Ga:Zn = 5:1)", "defect": "one or two trapped holes", "series": "Trapped holes in amorphous Ga–Zn oxide (Ga:Zn = 5:1), from site to site", "method": "Plane-wave PAW DFT in our DFT code, at the one k-point (¼, ¼, ¼) and at the film's own fixed lattice. r²SCAN found the structures, with the middle of a smooth cutoff at 330 eV in the searches and then at 540 eV. HSE06, DD-PBE0 and HISS are single points at those structures, at 510 eV. DD-PBE0 has 1/ε∞ = 0.309 of exact exchange, by the film's calculated ε∞, and HISS is a double range-separated hybrid. An even number of electrons was relaxed without spin, and then tested for a lower magnetic state in r²SCAN, but not in the hybrids. \"HSE06, relaxed\" is no single point, but has each structure converged again in HSE06. At each charge DFT relaxed starting structures about the site. Where a first round of those gave a form of the wanted sort, with an even number of electrons, a learned potential proposed more. The lowest form of that sort was taken, which needn't be the lowest in the cell. Where hops were searched, it then settled, step by step, into any lower minimum that it reaches with its charge kept, either over less than 0.2 eV or, if that minimum is no hop away, by a way no higher than its lowest hop. The film wasn't annealed about it. No atom comes or goes, and charge 0 is the perfect film. At +2 two O are bonded, as a peroxide. The first starts lay within about 3.5 Å of the chosen O, and were followed wherever they relaxed to. At +1 one hole is trapped, within 4.2 Å of the chosen O, and may lie on other atoms. A single hole counts as trapped if two atoms have at least 0.45 of its spin in r²SCAN, by Hirshfeld's moments. r²SCAN tends to spread a hole, and to distort the film too little about it. It may find none where a hybrid would, and the hybrids' single points may bind one too weakly. That, or a missed form, would make the correlation energy U too low. So a hole was also relaxed in HSE06 directly, with the metals pushed back from one O near the defect, and the spin set there. It began from r²SCAN's lowest minimum, or from the form with no hole, and r²SCAN's starts may include its result. In \"HSE06, relaxed\", levels and comparisons between sites take the lower of the two forms, unless that hole went over 4.2 Å away. Where it's over 0.1 eV the lower, those comparisons leave out the other methods' values that involve this charge, as a film's means always do. They leave out those values in every method where HSE06's hole didn't stay at the defect, and r²SCAN's lies over 0.2 eV above one that spread or went elsewhere. A formation energy has the Fermi level at the same method's conduction edge and has Kumagai and Oba's correction for a charge's images. A level (q/q′) is the Fermi level at which those charges' lowest forms tie. Unless they say otherwise, levels are counted from the same method's conduction edge in the perfect cell, with its atoms at rest, so a positive one is in the band. The valence edge is that cell's highest filled level, and a level under it means that the holes would rather be in the band. Two charges' forms may lie at different places, and what is calculated from both then includes the energy of that move. The edges are from a 2×2×2 mesh through Γ. Electrons that spread over more than a quarter of the atoms are the band's, and give no value. Atoms' charges and spins, lengths and harmonic wavenumbers are r²SCAN's, the last with all but the defect's own atoms held. A free energy adds the ideal gases, those atoms' modes and an O₂'s spin states, less the chosen O's three modes for each O of the film that those atoms include or replace, and no other change in the film's vibrations or edges. To see whether the glass itself had relaxed, each of r²SCAN's forms was undone and relaxed, which can miss a gain. A form one hop away wasn't, and may include one. It's the end of a hop that was recorded, and others may end lower. In, Ga and Zn count as bonded to O, F or N within 2.65, 2.35 and 2.5 Å, and to Cl within 0.35 more. Two anions are bonded within 2.1 Å, or 2.3 with Cl. A metal's count of O leaves out an added O₂. Its bond to O is broken or made if it passes that length by 0.15 Å on both sides. Coordinates are in Å from the middle of the defect's anions, or from the O that has most of a lone hole, as are a form's distances to the chosen site and to other forms. The film's change leaves out any atom that is added or taken out, with its bonds.", "film's_making": "The film is modelled by 8 cubic, periodic and stoichiometric cells of 174 atoms, with no surface and no hydrogen of their own. A learned potential cooled each from a melt, at 10 K/ps from 1,900 to 700 K, at no pressure. r²SCAN relaxed the cells to zero pressure, though a cube keeps a shear stress of about 1 GPa, and aged them: it put a vacancy (neutral, and +2) or a proton at each O, or a hydride beside each metal atom, relaxed, undid that and relaxed again, and kept any form that was over 0.04 eV lower with no O–O or metal–metal bond. A wider search can still find lower ones. A sputtered or ALD film isn't made so, and its structure may differ.", "known_errors": "At 30 sites of ten such defects in three compositions, r²SCAN's search was repeated with up to twice the starts and other random shakes. Of their 55 forms, 51 kept their energy within 0.05 eV. The other four differed by 0.3 to 0.5 eV (20 to 35% of r²SCAN's mean gap), two each way, so a search can miss a lower form. In cells four times as large, relaxed again in r²SCAN at the lower cutoff and with no new search, 55 formation energies moved by 0.13 eV, and 39 levels by 0.12 (root mean squares; both about 9% of that gap). Those of charged added O, of two holes and of two trapped electrons moved by up to 0.5. One lone hole spread further there. At the same structures, 16 r²SCAN levels differed in VASP by 0.04 eV, and 47 formation energies by 0.08 (root mean squares; 3 and 6% of that gap). From each method's conduction edge, 27 two-electron levels of added O, and of N, F or Cl in an O's place, lay on average 0.60 eV higher in r²SCAN than in the RPA with G₀W₀'s edge, and 0.42 higher in HSE06 (20 and 14% of G₀W₀'s gap). DD-PBE0's and HISS's differed from the RPA's by 2 and 4% of it (root mean squares).", "lab_check": "No energy or level of this defect in an amorphous film was compared with a measurement, so those and their trends with composition are unchecked. We found no sound measured energy of a peroxide of In, Ga or Zn. In crystals, the enthalpies of making Li₂O₂, SrO₂ and BaO₂ from their metals' oxides and O₂ were compared with measured ones, at 298 K and with r²SCAN's harmonic modes. HSE06's were too high by 0.29 eV for each added O (a root mean square; 49% of their size), which misses our bar of 0.2 eV, DD-PBE0's by 49%, HISS's by 41% and r²SCAN's by 27%. HSE06's changes between metals were off by 17% of the measured changes, within our bar of 50%. In crystalline β-Ga₂O₃ a spin resonance is put down to a hole that traps itself on one O, though that is disputed. r²SCAN's search found none there, which is a miss. HSE06's direct relaxation was added after that, and so doesn't count, but traps one, with its level 0.14 eV (3% of the gap) over the valence edge. HSE06's gap of amorphous InGaZnO₄ is 21% under measured ones, and DD-PBE0's and HISS's are 8 to 9% over.", "cell": {"atoms": "Ga60 Zn12 O102", "side_Å": 12.86, "film's_density_g/cm³": 5.2}, "site": "cell 7, site 92, an O that was chosen for having the largest share of its cell's highest filled level in r²SCAN", "that_O_in_the_perfect_film": {"its_metals_(and_how_many_O_each_has)": "Ga at 1.90 Å (4 O), Ga at 1.90 Å (5 O), Zn at 2.07 Å (5 O), Ga at 2.29 Å (6 O)", "Bader_charge_e": -1.3, "electron's_potential_energy_over_the_mean_at_O_eV": 0.13, "atoms_within_3.5_Å_of_it_xyz": "O 0.00 0.00 0.00; Ga 1.85 -0.43 0.02; Ga -1.11 -1.44 0.54; Zn -0.05 2.00 0.57; Ga -0.03 -0.65 -2.19; O -0.17 -2.25 -1.02; O 1.51 1.42 1.67; O 1.83 -0.80 -1.82; O -1.88 2.25 0.09; O -2.40 -0.39 1.66; O 0.26 1.12 -2.81; O -0.36 -2.30 2.02; O -1.90 -0.60 -2.36; O 1.59 2.57 -0.84; O 2.35 -1.82 1.10; Ga -2.90 1.36 1.26; O 3.41 0.57 -0.05"}, "cell's_gap_eV": {"r²SCAN": 2.26, "HSE06": 3.5, "DD-PBE0": 4.81, "HISS": 4.45, "HSE06, relaxed": 3.53}, "calculated_static_permittivity_in_the_correction": 11.0, "charges": [{"charge": "+2", "starting_structures": "61, of which 6 shared their charge with a band, or had no bond to hold it", "it_is": "a peroxide ion", "bonds": ["O–O at 1.475 Å"], "its_anions": [{"atom": "O", "its_metals_(and_how_many_O_each_has)": "Ga at 1.88 Å (4 O)", "Bader_charge_e": -0.62}, {"atom": "O", "its_metals_(and_how_many_O_each_has)": "Ga at 1.87 Å (4 O), Ga at 1.89 Å (4 O)", "Bader_charge_e": -0.77}], "from_the_chosen_site_Å": 3.7, "film's_change": {"furthest_move": "O by 1.55 Å", "move_over_0.5_Å": "3 O and 1 Ga", "bonds_broken": "5 Ga–O", "bonds_made": "1 Zn–O"}, "atoms_within_3.5_Å_xyz": "O 0.72 -0.13 0.07; O -0.72 0.13 -0.07; Ga 0.83 -1.65 -1.03; Ga -1.69 -0.08 1.52; Ga -1.13 1.52 -1.30; O -0.68 -2.57 -0.58; O 0.46 2.43 -1.20; Ga 2.18 1.81 -1.09; O -1.33 -1.68 2.28; O 0.97 -1.12 -2.78; O -1.42 1.38 2.57; O 2.98 0.21 -1.31; O -1.07 0.98 -3.06; O -3.33 -0.38 0.73; Ga -0.80 -3.13 1.30", "its_own_atoms'_wavenumbers_cm⁻¹": [897, 638, 539, 356, 225, 220], "formation_energy_eV": {"r²SCAN": 4.48, "HSE06": 4.9, "DD-PBE0": 5.98, "HISS": 5.68, "HSE06, relaxed": 4.94}, "of_which_the_images'_correction_in_r²SCAN_eV": 0.44}, {"charge": "+1", "starting_structures": "11, of which 8 spread the hole over many atoms and 1 trapped their charge on other atoms", "atoms_with_at_least_0.1_of_the_hole's_spin": [{"atom": "O", "its_metals_(and_how_many_O_each_has)": "Ga at 1.84 Å (4 O), Ga at 2.07 Å (6 O), Ga at 2.23 Å (5 O)", "Bader_charge_e": -0.98, "spin": 0.55}, {"atom": "O", "its_metals_(and_how_many_O_each_has)": "Ga at 1.83 Å (4 O), Ga at 1.91 Å (6 O), Ga at 1.96 Å (5 O)", "Bader_charge_e": -1.13, "spin": 0.32, "from_the_first_Å": 2.24}], "from_the_chosen_site_Å": 2.52, "film's_change": {"furthest_move": "O by 0.37 Å"}, "atoms_within_3.5_Å_xyz": "O 0.00 0.00 0.00; Ga 0.00 -1.60 -0.91; Ga 0.01 1.67 -1.22; Ga -1.08 0.98 1.69; O 1.77 1.23 -0.61; O -2.31 -0.19 0.82; O 0.02 2.31 1.00; O -1.58 -1.29 -1.80; Ga -2.61 0.08 -1.02; O -1.84 1.71 -1.32; O 1.60 -1.55 -1.83; Ga 1.88 1.94 1.21; O -0.29 0.06 3.08; Ga 2.66 -0.03 -1.60; O -0.09 -3.15 0.02; O 0.27 0.90 -3.08; O 2.44 0.50 2.18", "formation_energy_eV": {"r²SCAN": 2.34, "HSE06": 2.82, "DD-PBE0": 3.41, "HISS": 3.39, "HSE06, relaxed": 2.83}, "of_which_the_images'_correction_in_r²SCAN_eV": 0.13, "the_hole_as_it_relaxed_in_HSE06_directly,_with_that_method's_lengths_and_spins": {"atoms_with_at_least_0.1_of_the_hole's_spin": [{"atom": "O", "its_metals_(and_how_many_O_each_has)": "Ga at 1.88 Å (4 O), Ga at 1.98 Å (5 O)", "spin": 0.64}, {"atom": "O", "its_metals_(and_how_many_O_each_has)": "Ga at 1.90 Å (5 O), Zn at 1.97 Å (4 O), Ga at 2.02 Å (5 O)", "spin": 0.25, "from_the_first_Å": 2.31}], "from_the_chosen_site_Å": 0.33, "from_the_other_charges'_forms_Å": {"+2": 3.5}, "film's_change": {"furthest_move": "Zn by 0.55 Å", "move_over_0.5_Å": "1 Zn", "bonds_made": "1 Zn–O"}, "formation_energy_eV": {"HSE06, relaxed": 3.11}}}], "between_the_charges'_forms_in_r²SCAN_Å": {"+2 and +1": 3.8}, "levels_from_the_conduction_edge_eV": {"(+2/0)": {"r²SCAN": -2.24, "HSE06": -2.45, "DD-PBE0": -2.99, "HISS": -2.84, "HSE06, relaxed": -2.47}, "(+2/+1)": {"r²SCAN": -2.14, "HSE06": -2.09, "DD-PBE0": -2.57, "HISS": -2.29, "HSE06, relaxed": -2.1}, "(+1/0)": {"r²SCAN": -2.34, "HSE06": -2.82, "DD-PBE0": -3.41, "HISS": -3.39, "HSE06, relaxed": -2.83}}, "those_levels_over_the_valence_edge_eV": {"(+2/0)": {"r²SCAN": 0.01, "HSE06": 1.05, "DD-PBE0": 1.82, "HISS": 1.61, "HSE06, relaxed": 1.06}, "(+2/+1)": {"r²SCAN": 0.12, "HSE06": 1.41, "DD-PBE0": 2.24, "HISS": 2.16, "HSE06, relaxed": 1.42}, "(+1/0)": {"r²SCAN": -0.09, "HSE06": 0.68, "DD-PBE0": 1.4, "HISS": 1.05, "HSE06, relaxed": 0.69}}, "correlation_energy_U,_the_second_electron's_level_less_the_first's_eV": {"r²SCAN": -0.2, "HSE06": -0.73, "DD-PBE0": -0.84, "HISS": -1.1, "HSE06, relaxed": -0.73}, "notes": ["In r²SCAN the level (+1/0) is under the valence edge, so that charge's holes would rather be in the band."], "note_on_the_runs": "A run of rough relaxations has up to four, with the time of all and the steps of the longest.", "run_times": ["rough r²SCAN relaxations of a search, in our DFT code, 37 runs (174 atoms): 52 to 1,136 s each on 4 vCPUs (AMD EPYC, AMD EPYC 9755, Intel Xeon).", "relaxations with a learned potential, and not DFT (174 atoms): 7 s on one shared H100.", "r²SCAN relaxation and single point, in our DFT code, 3 runs (174 atoms): 251 to 638 s each on 8 vCPUs (Intel Xeon).", "single points in HSE06, DD-PBE0, HISS, with the search for lower states, in our DFT code, 3 runs (174 atoms): 38 to 105 s each on one H100.", "HSE06 relaxation and single point, in our DFT code, 4 runs (174 atoms): 21 to 50 s each on one H100.", "r²SCAN force constants by finite differences, in our DFT code, 2 runs (174 atoms): 240 to 519 s each on 8 vCPUs (AMD EPYC).", "single points in r²SCAN, HSE06, DD-PBE0, HISS, with the search for lower states, in our DFT code (174 atoms): 127 s on one H100.", "single points in HSE06, with the search for lower states, in our DFT code (174 atoms): 41 s on one H100."]}